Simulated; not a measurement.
{"series": "dissociative adsorption, as the site's atoms change (reaction: Si₃H₈(g) → SiH(SiH₃)₂* + H*; crystal: Ge; face: (001)-2×1; cover of the other sites: none; site: neighbouring atoms of two dimers in one row)", "what_changes": "the site's atoms", "about": "These values are gathered from the members' own records, and the series may have further members that aren't given here. A pair of members is compared in the methods that have both. The methods disagree on it if two put it in opposite orders, each by more than any stated margin, and it's otherwise too close to tell if one is within that margin. Signs are counted likewise. A percentage is null where the mean size is within the margin. Agreement between methods doesn't show that they're right.", "quantities": [{"quantity": "the barrier from the lowest earlier minimum on the surface to the saddle, in eV", "methods_and_checks": ["Plane-wave PAW DFT on slabs in the DFT code, with no zero-point terms. A learned potential proposed the structures, r²SCAN+rVV10 converged them, and any other method is a single point on those. This sort of step missed our check against measurements. Against 3 measured activation energies of hydrides' and HCl's sticking on Si(001) and Ge(001), with zero-point terms added and the lowest of our mechanisms for each, r²SCAN+rVV10 was off by 0.33 eV on average (98% of their mean size), and too low in each. On the same structures the error was 0.26 eV (77%) in HSE06-D3(BJ), 0.21 eV (62%) in rev-vdW-DF2, 0.19 eV (57%) in RPBE. An apparent activation energy of sticking is only a rough measure of the saddle's energy from the gas. RPBE has no dispersion term, so can put a state that dispersion binds, as it does a large adsorbed molecule, far too high. The methods' agreement is therefore also counted without it."], "members": [{"member": "at neighbouring atoms of two dimers in one row (bare Ge and bare Ge)", "note": "Its own record lists a doubt.", "r²SCAN+rVV10": 0.57, "HSE06-D3(BJ)": 0.82, "rev-vdW-DF2": 0.6, "RPBE": 0.24}, {"member": "at neighbouring atoms of two dimers in one row (bare Ge and bare Sn)", "note": "Its own record lists a doubt.", "r²SCAN+rVV10": 0.71, "HSE06-D3(BJ)": 0.91, "rev-vdW-DF2": 0.68, "RPBE": 0.38}], "agreement": {"margin": 0.03, "all methods but RPBE": {"on_each_member's_sign": {"agree": 2, "disagree": 0}, "on_each_pair's_order": {"agree": 1, "disagree": 0}}, "all methods": {"on_each_member's_sign": {"agree": 2, "disagree": 0}, "on_each_pair's_order": {"agree": 1, "disagree": 0}}, "HSE06-D3(BJ) against r²SCAN+rVV10": {"on_each_member's_sign": {"agree": 2, "disagree": 0}, "on_each_pair's_order": {"agree": 1, "disagree": 0}, "mean_difference": 0.225, "mean_absolute_difference_as_percent_of_the_mean_size": 35.2, "mean_absolute_difference_in_changes_between_members_as_percent_of_their_mean_size": 35.7}, "rev-vdW-DF2 against r²SCAN+rVV10": {"on_each_member's_sign": {"agree": 2, "disagree": 0}, "on_each_pair's_order": {"agree": 1, "disagree": 0}, "mean_difference": 0.0, "mean_absolute_difference_as_percent_of_the_mean_size": 4.7, "mean_absolute_difference_in_changes_between_members_as_percent_of_their_mean_size": 42.9}, "RPBE against r²SCAN+rVV10": {"on_each_member's_sign": {"agree": 2, "disagree": 0}, "on_each_pair's_order": {"agree": 1, "disagree": 0}, "mean_difference": -0.33, "mean_absolute_difference_as_percent_of_the_mean_size": 51.6, "mean_absolute_difference_in_changes_between_members_as_percent_of_their_mean_size": 0.0}}}, {"quantity": "the largest rise on the whole way from the reactants to the products, any desorption included, in eV", "methods_and_checks": ["Plane-wave PAW DFT on slabs in the DFT code, with no zero-point terms. A learned potential proposed the structures, r²SCAN+rVV10 converged them, and any other method is a single point on those. This sort of step missed our check against measurements. Against 3 measured activation energies of hydrides' and HCl's sticking on Si(001) and Ge(001), with zero-point terms added and the lowest of our mechanisms for each, r²SCAN+rVV10 was off by 0.33 eV on average (98% of their mean size), and too low in each. On the same structures the error was 0.26 eV (77%) in HSE06-D3(BJ), 0.21 eV (62%) in rev-vdW-DF2, 0.19 eV (57%) in RPBE. An apparent activation energy of sticking is only a rough measure of the saddle's energy from the gas. RPBE has no dispersion term, so can put a state that dispersion binds, as it does a large adsorbed molecule, far too high. The methods' agreement is therefore also counted without it."], "members": [{"member": "at neighbouring atoms of two dimers in one row (bare Ge and bare Ge)", "note": "Its own record lists a doubt.", "r²SCAN+rVV10": 0.57, "HSE06-D3(BJ)": 0.82, "rev-vdW-DF2": 0.6, "RPBE": 0.73}, {"member": "at neighbouring atoms of two dimers in one row (bare Ge and bare Sn)", "note": "Its own record lists a doubt.", "r²SCAN+rVV10": 0.71, "HSE06-D3(BJ)": 0.91, "rev-vdW-DF2": 0.68, "RPBE": 0.89}], "agreement": {"margin": 0.03, "all methods but RPBE": {"on_each_member's_sign": {"agree": 2, "disagree": 0}, "on_each_pair's_order": {"agree": 1, "disagree": 0}}, "all methods": {"on_each_member's_sign": {"agree": 2, "disagree": 0}, "on_each_pair's_order": {"agree": 1, "disagree": 0}}, "HSE06-D3(BJ) against r²SCAN+rVV10": {"on_each_member's_sign": {"agree": 2, "disagree": 0}, "on_each_pair's_order": {"agree": 1, "disagree": 0}, "mean_difference": 0.225, "mean_absolute_difference_as_percent_of_the_mean_size": 35.2, "mean_absolute_difference_in_changes_between_members_as_percent_of_their_mean_size": 35.7}, "rev-vdW-DF2 against r²SCAN+rVV10": {"on_each_member's_sign": {"agree": 2, "disagree": 0}, "on_each_pair's_order": {"agree": 1, "disagree": 0}, "mean_difference": 0.0, "mean_absolute_difference_as_percent_of_the_mean_size": 4.7, "mean_absolute_difference_in_changes_between_members_as_percent_of_their_mean_size": 42.9}, "RPBE against r²SCAN+rVV10": {"on_each_member's_sign": {"agree": 2, "disagree": 0}, "on_each_pair's_order": {"agree": 1, "disagree": 0}, "mean_difference": 0.17, "mean_absolute_difference_as_percent_of_the_mean_size": 26.6, "mean_absolute_difference_in_changes_between_members_as_percent_of_their_mean_size": 14.3}}}, {"quantity": "the saddle's energy from the gas, in eV", "methods_and_checks": ["Plane-wave PAW DFT on slabs in the DFT code, with no zero-point terms. A learned potential proposed the structures, r²SCAN+rVV10 converged them, and any other method is a single point on those. This sort of step missed our check against measurements. Against 3 measured activation energies of hydrides' and HCl's sticking on Si(001) and Ge(001), with zero-point terms added and the lowest of our mechanisms for each, r²SCAN+rVV10 was off by 0.33 eV on average (98% of their mean size), and too low in each. On the same structures the error was 0.26 eV (77%) in HSE06-D3(BJ), 0.21 eV (62%) in rev-vdW-DF2, 0.19 eV (57%) in RPBE. An apparent activation energy of sticking is only a rough measure of the saddle's energy from the gas. RPBE has no dispersion term, so can put a state that dispersion binds, as it does a large adsorbed molecule, far too high. The methods' agreement is therefore also counted without it."], "members": [{"member": "at neighbouring atoms of two dimers in one row (bare Ge and bare Ge)", "note": "Its own record lists a doubt.", "r²SCAN+rVV10": -0.19, "HSE06-D3(BJ)": -0.25, "rev-vdW-DF2": -0.03, "RPBE": 0.73}, {"member": "at neighbouring atoms of two dimers in one row (bare Ge and bare Sn)", "note": "Its own record lists a doubt.", "r²SCAN+rVV10": -0.02, "HSE06-D3(BJ)": -0.15, "rev-vdW-DF2": 0.07, "RPBE": 0.89}], "agreement": {"margin": 0.03, "all methods but RPBE": {"on_each_member's_sign": {"agree": 0, "disagree": 1, "too_close_to_tell": 1}, "on_each_pair's_order": {"agree": 1, "disagree": 0}}, "all methods": {"on_each_member's_sign": {"agree": 0, "disagree": 2}, "on_each_pair's_order": {"agree": 1, "disagree": 0}}, "HSE06-D3(BJ) against r²SCAN+rVV10": {"on_each_member's_sign": {"agree": 1, "disagree": 0, "too_close_to_tell": 1}, "on_each_pair's_order": {"agree": 1, "disagree": 0}, "mean_difference": -0.095, "mean_absolute_difference_as_percent_of_the_mean_size": 90.5, "mean_absolute_difference_in_changes_between_members_as_percent_of_their_mean_size": 41.2}, "rev-vdW-DF2 against r²SCAN+rVV10": {"on_each_member's_sign": {"agree": 0, "disagree": 0, "too_close_to_tell": 2}, "on_each_pair's_order": {"agree": 1, "disagree": 0}, "mean_difference": 0.125, "mean_absolute_difference_as_percent_of_the_mean_size": 119.0, "mean_absolute_difference_in_changes_between_members_as_percent_of_their_mean_size": 41.2}, "RPBE against r²SCAN+rVV10": {"on_each_member's_sign": {"agree": 0, "disagree": 1, "too_close_to_tell": 1}, "on_each_pair's_order": {"agree": 1, "disagree": 0}, "mean_difference": 0.915, "mean_absolute_difference_as_percent_of_the_mean_size": 871.4, "mean_absolute_difference_in_changes_between_members_as_percent_of_their_mean_size": 5.9}}}, {"quantity": "the adsorption energy, in eV", "methods_and_checks": ["Plane-wave PAW DFT on slabs in the DFT code, with no zero-point terms. A learned potential proposed the structures, r²SCAN+rVV10 converged them, and any other method is a single point on those. This sort of step missed our check against measurements. Against 3 measured activation energies of hydrides' and HCl's sticking on Si(001) and Ge(001), with zero-point terms added and the lowest of our mechanisms for each, r²SCAN+rVV10 was off by 0.33 eV on average (98% of their mean size), and too low in each. On the same structures the error was 0.26 eV (77%) in HSE06-D3(BJ), 0.21 eV (62%) in rev-vdW-DF2, 0.19 eV (57%) in RPBE. An apparent activation energy of sticking is only a rough measure of the saddle's energy from the gas. RPBE has no dispersion term, so can put a state that dispersion binds, as it does a large adsorbed molecule, far too high. The methods' agreement is therefore also counted without it."], "members": [{"member": "at neighbouring atoms of two dimers in one row (bare Ge and bare Ge)", "note": "Its own record lists a doubt.", "r²SCAN+rVV10": -0.75, "HSE06-D3(BJ)": -1.07, "rev-vdW-DF2": -0.63, "RPBE": 0.49}, {"member": "at neighbouring atoms of two dimers in one row (bare Ge and bare Sn)", "note": "Its own record lists a doubt.", "r²SCAN+rVV10": -0.73, "HSE06-D3(BJ)": -1.06, "rev-vdW-DF2": -0.61, "RPBE": 0.51}], "agreement": {"margin": 0.03, "all methods but RPBE": {"on_each_member's_sign": {"agree": 2, "disagree": 0}, "on_each_pair's_order": {"agree": 0, "disagree": 0, "too_close_to_tell": 1}}, "all methods": {"on_each_member's_sign": {"agree": 0, "disagree": 2}, "on_each_pair's_order": {"agree": 0, "disagree": 0, "too_close_to_tell": 1}}, "HSE06-D3(BJ) against r²SCAN+rVV10": {"on_each_member's_sign": {"agree": 2, "disagree": 0}, "on_each_pair's_order": {"agree": 0, "disagree": 0, "too_close_to_tell": 1}, "mean_difference": -0.325, "mean_absolute_difference_as_percent_of_the_mean_size": 43.9, "mean_absolute_difference_in_changes_between_members_as_percent_of_their_mean_size": null}, "rev-vdW-DF2 against r²SCAN+rVV10": {"on_each_member's_sign": {"agree": 2, "disagree": 0}, "on_each_pair's_order": {"agree": 0, "disagree": 0, "too_close_to_tell": 1}, "mean_difference": 0.12, "mean_absolute_difference_as_percent_of_the_mean_size": 16.2, "mean_absolute_difference_in_changes_between_members_as_percent_of_their_mean_size": null}, "RPBE against r²SCAN+rVV10": {"on_each_member's_sign": {"agree": 0, "disagree": 2}, "on_each_pair's_order": {"agree": 0, "disagree": 0, "too_close_to_tell": 1}, "mean_difference": 1.24, "mean_absolute_difference_as_percent_of_the_mean_size": 167.6, "mean_absolute_difference_in_changes_between_members_as_percent_of_their_mean_size": null}}}, {"quantity": "the reaction energy, in eV", "methods_and_checks": ["Plane-wave PAW DFT on slabs in the DFT code, with no zero-point terms. A learned potential proposed the structures, r²SCAN+rVV10 converged them, and any other method is a single point on those. This sort of step missed our check against measurements. Against 3 measured activation energies of hydrides' and HCl's sticking on Si(001) and Ge(001), with zero-point terms added and the lowest of our mechanisms for each, r²SCAN+rVV10 was off by 0.33 eV on average (98% of their mean size), and too low in each. On the same structures the error was 0.26 eV (77%) in HSE06-D3(BJ), 0.21 eV (62%) in rev-vdW-DF2, 0.19 eV (57%) in RPBE. An apparent activation energy of sticking is only a rough measure of the saddle's energy from the gas. RPBE has no dispersion term, so can put a state that dispersion binds, as it does a large adsorbed molecule, far too high. The methods' agreement is therefore also counted without it."], "members": [{"member": "at neighbouring atoms of two dimers in one row (bare Ge and bare Ge)", "note": "Its own record lists a doubt. In RPBE another of its products lies lower.", "r²SCAN+rVV10": -1.85, "HSE06-D3(BJ)": -2.07, "rev-vdW-DF2": -1.47, "RPBE": -0.48}, {"member": "at neighbouring atoms of two dimers in one row (bare Ge and bare Sn)", "note": "Its own record lists a doubt.", "r²SCAN+rVV10": -1.5, "HSE06-D3(BJ)": -1.72, "rev-vdW-DF2": -1.14, "RPBE": -0.2}], "agreement": {"margin": 0.03, "all methods but RPBE": {"on_each_member's_sign": {"agree": 2, "disagree": 0}, "on_each_pair's_order": {"agree": 1, "disagree": 0}}, "all methods": {"on_each_member's_sign": {"agree": 2, "disagree": 0}, "on_each_pair's_order": {"agree": 1, "disagree": 0}}, "HSE06-D3(BJ) against r²SCAN+rVV10": {"on_each_member's_sign": {"agree": 2, "disagree": 0}, "on_each_pair's_order": {"agree": 1, "disagree": 0}, "mean_difference": -0.22, "mean_absolute_difference_as_percent_of_the_mean_size": 13.1, "mean_absolute_difference_in_changes_between_members_as_percent_of_their_mean_size": 0.0}, "rev-vdW-DF2 against r²SCAN+rVV10": {"on_each_member's_sign": {"agree": 2, "disagree": 0}, "on_each_pair's_order": {"agree": 1, "disagree": 0}, "mean_difference": 0.37, "mean_absolute_difference_as_percent_of_the_mean_size": 22.1, "mean_absolute_difference_in_changes_between_members_as_percent_of_their_mean_size": 5.7}, "RPBE against r²SCAN+rVV10": {"on_each_member's_sign": {"agree": 2, "disagree": 0}, "on_each_pair's_order": {"agree": 1, "disagree": 0}, "mean_difference": 1.33, "mean_absolute_difference_as_percent_of_the_mean_size": 79.7, "mean_absolute_difference_in_changes_between_members_as_percent_of_their_mean_size": 20.0}}}]}